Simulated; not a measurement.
{"material": "amorphous Ca₀.₆Ti₀.₄O₁.₄ on 4H-SiC", "family": "amorphous insulators on GaN and silicon carbide", "design": {"channel": "4H-SiC", "host": "Ca", "guest": "Ti", "share": 0.4, "nitrogen": 0}, "what": "one cell of amorphous Ca₀.₆Ti₀.₄O₁.₄", "formula": "Ca27Ti18O63", "method": "Quenched from the melt with the learned potential PET-MAD, which also gave the vibrations, and relaxed with its cell in r²SCAN (our DFT code). The gap with vibrations is from one snapshot, so its difference from the gap at rest is noisy. A gap is at Γ. It passes over one filled level for every 20 anions, and up to as many empty ones that are spread over fewer than ten atoms. The optical permittivity is from r²SCAN in VASP.", "check_against_measurements": {"summary": "Barriers for holes were compared with 18 photoemission values from three groups, mostly of simple oxides on GaN. A change of insulator within one group's values was 0.63 eV off, against 1.03 eV for predicting no change, but among the metal oxides alone it was hardly better than predicting no change. Barriers for electrons failed the same check (1.6 eV off, no better than no change), and oxynitrides, the interface's own dipole and the other properties are unchecked.", "properties": {"barrier for holes": {"bar": "missed, with an error in a change of 0.63 eV, where 0.5 was allowed and predicting no change gives 1.03", "least_change_taken_as_resolved": "0.65 eV"}}, "failed": {"barrier for electrons": "an error in a change of 1.63 eV, against a bar of 0.50 and 1.60 for predicting no change"}}, "known_limit": "Against 12 measured cases on GaN and SiC, ten of this method's conduction edges were within about 0.8 eV, as often high as low. MgO's was about 3 eV too low, and that of an oxide of Al and Ti 1.5 eV too high. So a change in the barrier for electrons between insulators was no better than predicting none.", "caveats": ["By our own rule, a cell is partly crystallised if its cations' strongest Bragg peak is over half a perfect crystal's. Glassy ones have 0.15 to 0.4 of it, and some lie between.", "The hybrid's gaps of these glasses can miss those of real films by about 2 eV either way. Silica's is 9.9 eV against a measured 8.9 (Afanas'ev and Stesmans, 2000), and MgO's barriers on GaN are 2.3 eV for holes and 0.1 for electrons, against a measured 1.2 and 2.8 (Supardan and colleagues, 2019)."], "quench_ps": 14.4, "partly_crystallised": false, "density_g_cm3": 3.154, "optical_permittivity_zz": 3.474, "gap_ev": {"r2scan": 3.987, "hse06": 5.261, "dielectric_dependent_pbe0": 6.412, "dielectric_dependent_pbe0_with_vibrations": 6.067}, "cations": {"Ca": {"anions_around": 5.963, "median_bond_angstrom": 2.392}, "Ti": {"anions_around": 4.833, "median_bond_angstrom": 1.873}}, "largest_force_left_ev_angstrom": 0.033, "structure_from_learned_potential": {"lattice_angstrom": [[11.773, 0.0, 0.0], [0.0, 11.773, 0.0], [0.0, 0.0, 11.773]], "sites_fractional": [["Ti", 0.7688, 0.1244, 0.3831], ["Ca", 0.3121, 0.8952, 0.3812], ["Ti", 0.0183, 0.6099, 0.9729], ["O", 0.7028, 0.8825, 0.9102], ["Ca", 0.924, 0.4926, 0.6921], ["O", 0.8177, 0.6736, 0.7298], ["Ca", 0.2189, 0.3538, 0.2514], ["Ti", 0.4187, 0.7461, 0.118], ["O", 0.4429, 0.2232, 0.6364], ["O", 0.3889, 0.0939, 0.0064], ["O", 0.1047, 0.4899, 0.066], ["Ca", 0.6847, 0.9851, 0.7387], ["O", 0.4206, 0.7929, 0.5075], ["O", 0.3544, 0.058, 0.4675], ["O", 0.8156, 0.3751, 0.1609], ["O", 0.122, 0.7172, 0.0445], ["Ti", 0.1141, 0.2412, 0.6913], ["O", 0.6328, 0.873, 0.3402], ["Ca", 0.941, 0.8386, 0.7553], ["Ca", 0.4944, 0.4696, 0.9858], ["Ca", 0.7121, 0.8401, 0.502], ["Ca", 0.175, 0.9798, 0.7349], ["O", 0.2152, 0.3553, 0.7055], ["O", 0.7535, 0.1922, 0.9583], ["Ti", 0.4134, 0.0741, 0.6085], ["O", 0.3693, 0.9602, 0.7118], ["O", 0.3165, 0.7814, 0.2273], ["Ca", 0.8679, 0.1583, 0.62], ["Ca", 0.334, 0.3654, 0.549], ["O", 0.866, 0.1388, 0.2685], ["O", 0.3323, 0.3246, 0.9796], ["O", 0.6573, 0.6463, 0.518], ["O", 0.4278, 0.0018, 0.2462], ["O", 0.9255, 0.9962, 0.0051], ["O", 0.3839, 0.7336, 0.7363], ["Ti", 0.9301, 0.6212, 0.3818], ["O", 0.8764, 0.7597, 0.4261], ["Ca", 0.9619, 0.3231, 0.4091], ["O", 0.8098, 0.8169, 0.1103], ["Ca", 0.4514, 0.1707, 0.3548], ["Ca", 0.7145, 0.2133, 0.1415], ["O", 0.7842, 0.2605, 0.459], ["O", 0.2358, 0.1292, 0.6267], ["O", 0.3457, 0.5378, 0.8558], ["O", 0.5465, 0.3313, 0.847], ["Ti", 0.3436, 0.2156, 0.0856], ["Ca", 0.52, 0.9515, 0.9664], ["O", 0.5935, 0.5392, 0.3015], ["O", 0.8112, 0.5683, 0.2853], ["O", 0.3685, 0.831, 0.9987], ["O", 0.5528, 0.0896, 0.8398], ["Ca", 0.4768, 0.6207, 0.4482], ["Ti", 0.1899, 0.1297, 0.4733], ["O", 0.1246, 0.1568, 0.817], ["O", 0.4461, 0.5105, 0.6121], ["O", 0.5208, 0.3509, 0.419], ["O", 0.6289, 0.1112, 0.3086], ["O", 0.3532, 0.4931, 0.326], ["O", 0.9404, 0.7505, 0.9343], ["O", 0.1469, 0.0101, 0.3878], ["Ti", 0.4847, 0.4194, 0.2862], ["Ca", 0.0244, 0.1186, 0.1545], ["O", 0.0664, 0.8788, 0.6241], ["O", 0.8697, 0.0159, 0.7456], ["Ca", 0.9319, 0.1538, 0.8791], ["Ca", 0.9938, 0.9117, 0.4601], ["Ca", 0.7585, 0.6864, 0.9394], ["O", 0.9224, 0.5017, 0.4882], ["O", 0.0662, 0.632, 0.3244], ["O", 0.8158, 0.0158, 0.4832], ["O", 0.5552, 0.8228, 0.1395], ["O", 0.5896, 0.381, 0.1532], ["O", 0.0516, 0.1933, 0.5314], ["Ca", 0.2002, 0.6248, 0.1927], ["Ti", 0.6466, 0.2117, 0.852], ["Ca", 0.7047, 0.7287, 0.2362], ["Ti", 0.0407, 0.8616, 0.0155], ["O", 0.9703, 0.3012, 0.7189], ["O", 0.5838, 0.5945, 0.8014], ["O", 0.5434, 0.9901, 0.5884], ["Ti", 0.6856, 0.6247, 0.6728], ["O", 0.2483, 0.2584, 0.4101], ["O", 0.894, 0.528, 0.0123], ["O", 0.7294, 0.4765, 0.6465], ["O", 0.0946, 0.9348, 0.1383], ["O", 0.0712, 0.5682, 0.8358], ["Ca", 0.2512, 0.725, 0.8895], ["Ca", 0.2752, 0.9675, 0.1124], ["Ca", 0.3848, 0.2088, 0.8306], ["Ti", 0.9697, 0.3949, 0.104], ["O", 0.1308, 0.89, 0.8972], ["O", 0.4042, 0.2897, 0.2137], ["O", 0.0333, 0.3471, 0.2406], ["O", 0.6115, 0.7993, 0.6775], ["O", 0.3899, 0.6003, 0.0902], ["O", 0.6641, 0.588, 0.0735], ["Ca", 0.1879, 0.4202, 0.8927], ["Ca", 0.7255, 0.4736, 0.449], ["O", 0.6608, 0.0192, 0.1048], ["O", 0.7081, 0.2063, 0.713], ["Ca", 0.5915, 0.3444, 0.6453], ["Ti", 0.7804, 0.9386, 0.0313], ["Ti", 0.4655, 0.8421, 0.6435], ["Ti", 0.5765, 0.9638, 0.2343], ["Ti", 0.7071, 0.4876, 0.176], ["Ti", 0.4364, 0.5883, 0.7476], ["O", 0.2128, 0.172, 0.1464], ["O", 0.9927, 0.2723, 0.0232]]}, "structure_after_r2scan": {"lattice_angstrom": [[11.795, 0.177, -1.083], [0.177, 11.243, 0.342], [-1.083, 0.342, 11.833]], "sites_fractional": [["Ti", 0.7828, 0.1214, 0.362], ["Ca", 0.2796, 0.9294, 0.3241], ["Ti", 0.0355, 0.6041, 0.9878], ["O", 0.6829, 0.878, 0.911], ["Ca", 0.9507, 0.4873, 0.7031], ["O", 0.841, 0.6865, 0.6979], ["Ca", 0.2132, 0.3405, 0.2561], ["Ti", 0.3627, 0.7674, 0.0849], ["O", 0.4253, 0.2701, 0.6462], ["O", 0.421, 0.1202, 0.0211], ["O", 0.1059, 0.4716, 0.1023], ["Ca", 0.6787, 0.9759, 0.7382], ["O", 0.3887, 0.8206, 0.4802], ["O", 0.3348, 0.0983, 0.4787], ["O", 0.7996, 0.3623, 0.1332], ["O", 0.1398, 0.7164, 0.0633], ["Ti", 0.1188, 0.2358, 0.7061], ["O", 0.6104, 0.8504, 0.3329], ["Ca", 0.9601, 0.8337, 0.7679], ["Ca", 0.4936, 0.4802, 0.9897], ["Ca", 0.7409, 0.8322, 0.4949], ["Ca", 0.2169, 0.9595, 0.7684], ["O", 0.1783, 0.3767, 0.6908], ["O", 0.7471, 0.1215, 0.9537], ["Ti", 0.4141, 0.104, 0.6402], ["O", 0.3931, 0.9535, 0.7156], ["O", 0.3372, 0.7559, 0.2356], ["Ca", 0.8569, 0.1661, 0.6176], ["Ca", 0.2968, 0.418, 0.5607], ["O", 0.8486, 0.11, 0.2415], ["O", 0.3438, 0.3573, 0.0019], ["O", 0.6683, 0.6476, 0.5], ["O", 0.4168, 0.0204, 0.2472], ["O", 0.9222, 0.9755, 0.0472], ["O", 0.393, 0.7329, 0.7154], ["Ti", 0.9411, 0.6137, 0.3911], ["O", 0.9017, 0.7615, 0.4256], ["Ca", 0.9873, 0.3357, 0.4139], ["O", 0.7944, 0.7928, 0.1167], ["Ca", 0.4925, 0.1411, 0.4014], ["Ca", 0.6821, 0.1996, 0.111], ["O", 0.808, 0.265, 0.4278], ["O", 0.2452, 0.1276, 0.653], ["O", 0.3855, 0.503, 0.8029], ["O", 0.5752, 0.3219, 0.9071], ["Ti", 0.374, 0.2336, 0.107], ["Ca", 0.4967, 0.9507, 0.9386], ["O", 0.5909, 0.5408, 0.2913], ["O", 0.8151, 0.5476, 0.2917], ["O", 0.314, 0.8689, 0.9513], ["O", 0.5221, 0.1062, 0.8063], ["Ca", 0.4773, 0.6706, 0.4001], ["Ti", 0.1838, 0.1438, 0.4902], ["O", 0.194, 0.1725, 0.8519], ["O", 0.461, 0.536, 0.5831], ["O", 0.5651, 0.3436, 0.4363], ["O", 0.6306, 0.1021, 0.2969], ["O", 0.3596, 0.4942, 0.3252], ["O", 0.9442, 0.7497, 0.9463], ["O", 0.1183, 0.0371, 0.3869], ["Ti", 0.4911, 0.4133, 0.3025], ["Ca", 0.0206, 0.102, 0.1903], ["O", 0.0993, 0.8482, 0.6678], ["O", 0.8595, 0.0037, 0.7366], ["Ca", 0.9239, 0.1158, 0.8876], ["Ca", 0.013, 0.9141, 0.4932], ["Ca", 0.7597, 0.6752, 0.9498], ["O", 0.9389, 0.5008, 0.5083], ["O", 0.0765, 0.5917, 0.3498], ["O", 0.8326, 0.0111, 0.4794], ["O", 0.5074, 0.8287, 0.1151], ["O", 0.5746, 0.3636, 0.167], ["O", 0.0426, 0.1777, 0.5586], ["Ca", 0.2033, 0.6181, 0.233], ["Ti", 0.6428, 0.2031, 0.8464], ["Ca", 0.6747, 0.7169, 0.2191], ["Ti", 0.0459, 0.8683, 0.0327], ["O", 0.9807, 0.2749, 0.7497], ["O", 0.6248, 0.594, 0.789], ["O", 0.5305, 0.0243, 0.583], ["Ti", 0.7049, 0.6244, 0.6573], ["O", 0.1878, 0.2989, 0.4383], ["O", 0.9018, 0.5238, 0.9997], ["O", 0.7526, 0.4683, 0.6483], ["O", 0.1425, 0.9435, 0.1476], ["O", 0.0886, 0.5571, 0.8626], ["Ca", 0.2607, 0.6588, 0.8404], ["Ca", 0.2358, 0.0383, 0.0165], ["Ca", 0.3806, 0.2696, 0.838], ["Ti", 0.9532, 0.3798, 0.1002], ["O", 0.0796, 0.9478, 0.9091], ["O", 0.4036, 0.2766, 0.2601], ["O", 0.0228, 0.3059, 0.2385], ["O", 0.6093, 0.7992, 0.6458], ["O", 0.3709, 0.6298, 0.0212], ["O", 0.6569, 0.5763, 0.0728], ["Ca", 0.1449, 0.3441, 0.9508], ["Ca", 0.7373, 0.4671, 0.4528], ["O", 0.6436, 0.9987, 0.1044], ["O", 0.7041, 0.2137, 0.7173], ["Ca", 0.5864, 0.3648, 0.6253], ["Ti", 0.7647, 0.933, 0.0421], ["Ti", 0.459, 0.8535, 0.6181], ["Ti", 0.552, 0.9614, 0.222], ["Ti", 0.7017, 0.4661, 0.184], ["Ti", 0.4709, 0.5926, 0.7237], ["O", 0.2242, 0.2066, 0.1115], ["O", 0.9816, 0.2638, 0.0134]]}, "run_times": ["r²SCAN and HSE06 on the channel's crystal in our DFT code (8 atoms): 8 s on 16 vCPUs (Intel Xeon).", "melt, quench and vibrations of the glass with PET-MAD, 6 runs (108 atoms): 1,828 to 1,943 s each on 4 vCPUs (AMD EPYC).", "r²SCAN relaxation of the glass in our DFT code, 6 runs (108 atoms): 170 to 753 s each on 16 vCPUs (AMD EPYC, Intel Xeon).", "levels of the glass in our DFT code, once with HSE06 and twice with dielectric-dependent PBE0, 6 runs (108 atoms): 351 to 775 s each on 16 vCPUs (AMD EPYC, Intel Xeon).", "melt and quench of the insulator on the channel with PET-MAD, 10 runs (281 atoms): 707 to 1,510 s each on 16 vCPUs (AMD EPYC, Intel Xeon).", "r²SCAN relaxation of the stack in our DFT code, 10 runs (377 atoms): 262 to 895 s each on 16 vCPUs (AMD EPYC, Intel Xeon)."]}